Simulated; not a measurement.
{"formula": "SbN2Te2", "space_group": "C2/m", "property": "electric field gradients and quadrupole couplings", "method": {"name": "r²SCAN+rVV10", "program": "dft", "known_error": "In our tests on 74 crystals, 83 quadrupole couplings of various elements lay typically 10% from the measured ones, and within 25% four times in five, though small ones can be far off."}, "notes": ["The gradients are for atoms at rest. Vzz is the tensor's principal value of largest size. A coupling is the size of eQVzz/h, for the isotope's tabulated quadrupole moment Q (Stone, IAEA, INDC(NDS)-0833, 2021).", "Spin–orbit coupling is left out, which can move the gradients at and beside Sb and Te. In our tests it moved some heavy elements' by next to nothing, and Bi's in Bi₂Se₃ by over half."], "caution": "Some of these results are doubtful; see the notes after them.", "structure": {"cell": {"a": 7.053, "b": 4.077, "c": 11.292, "beta": 114.27}, "sites": [["Sb", "2a", 0, 0, 0], ["N", "4i", 0.4386, 0.5, 0.5178], ["Te", "4i", 0.4504, 0, 0.1777]], "relaxed_in": "r²SCAN+rVV10", "starting_structure": "a calculated one from the Alexandria database"}, "values": {"sites": {"Sb": {"Vzz_1e21_V_per_m2": 3.91, "asymmetry": 0.01, "Vzz_axis": "at 52° to its shortest bond (to Te)", "isotope": "121Sb", "quadrupole_coupling_size_MHz": 51.3, "highest_NQR_line_MHz": 15.4}, "N": {"Vzz_1e21_V_per_m2": -11.5, "asymmetry": 0.01, "isotope": "14N", "quadrupole_coupling_size_MHz": 5.67, "highest_NQR_line_MHz": 4.26}, "Te": {"Vzz_1e21_V_per_m2": 0.69, "asymmetry": 0.44}}}, "ground_state": {"method": "r²SCAN+rVV10", "program": "dft", "energy_above_hull_meV_per_atom": 75, "magnetic_order": "none"}, "notes_on_the_results": {"notes": ["By Löwdin's projections, Sb's p orbital along the axis of Vzz holds 0.91 electrons, and the two across it 0.95 each on average. These counts move charge from anions to cations, so they compare only between sites with like neighbours, and to about 0.03 electron. In our tests an imbalance of under 0.2 electron followed the gradient poorly.", "At N and Te, a coarser mesh of k-points may change the gradient by up to a quarter, or by 0.04 × 10²¹ V/m² where it is small.", "The remaining notes are on the crystal's structure and ground state.", "The crystal's relaxation moved far from the starting structure."]}, "run_times": {"this_property": ["r²SCAN+rVV10 single point with electric field gradients, 2 runs (5 atoms): 9 s (1,280 k-points) and 28 s (2,800 k-points) on 16 vCPUs.", "r²SCAN+rVV10 single point (5 atoms, 576 k-points): 11 s on 16 vCPUs (AMD EPYC).", "Together these used 13 vCPU-minutes."]}}